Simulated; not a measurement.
{"formula": "Gd2MgTl", "space_group": "Fm-3m", "property": "magnetic ground state among collinear orders", "method": {"name": "r²SCAN", "program": "dft", "known_error": "On compounds whose moments are Gd's in our tests, it told rightly whether a magnet has a net moment or is an antiferromagnet in 74 of 88, and gave a net moment to 14 of the 68 antiferromagnets. Its competing phases and elements may have used any of our builds. Put on one zero, their energies agreed within 0.13 meV per atom in nine of ten, but about one magnetic run in fifty ended in another state."}, "notes": ["The moments are spins alone, and a site's is that within a sphere whose radius is about 0.4 of its atom's shortest bond.", "The values with spin–orbit coupling rest on a further run, with no atom moved and the spins started along c. All the others leave it out.", "r²SCAN can choose the wrong magnetic order in a metal."], "caution": "Some of these results are doubtful; see the notes after them.", "values": {"magnetic_order": "antiferromagnetic", "kind_of_order_is_decided_in_this_method": true, "net_moment_μB_per_formula_unit": 0.0, "site_moments_μB": {"Gd": [7.44, -7.44]}, "with_spin_orbit": {"sizes_of_spin_moments_μB": {"Gd": 7.41}}, "without_it_on_the_same_k_points": {"sizes_of_spin_moments_μB": {"Gd": 7.44}}, "list_of_orders": [{"order": "the ground state's order (spins opposed in half of the Gd–Gd pairs at 3.76 Å and half at 3.83 Å)", "energy_meV_per_magnetic_atom": -13.9}, {"order": "parallel spins", "energy_meV_per_magnetic_atom": 0}, {"order": "spins opposed in half of the Gd–Gd pairs at 3.76 Å and none at 3.83 Å", "energy_meV_per_magnetic_atom": 11.7}, {"order": "spins opposed in none of the Gd–Gd pairs at 3.76 Å and half at 3.83 Å", "energy_meV_per_magnetic_atom": 14.0}, {"order": "spins opposed in all of the Gd–Gd pairs at 3.76 Å and none at 3.83 Å", "energy_meV_per_magnetic_atom": 22}]}, "structure": {"cell": {"a": 7.607}, "sites": [["Gd", "8c", 0.25, 0.25, 0.25], ["Mg", "4a", 0, 0, 0], ["Tl", "4b", 0.5, 0.5, 0.5]], "relaxed_in": "r²SCAN", "starting_structure": "a calculated one from the Materials Project"}, "ground_state": {"method": "r²SCAN", "program": "dft", "energy_above_hull_meV_per_atom": 11}, "notes_on_the_results": {"notes": ["By their coarse meshes of k-points, the list's energies can be several meV off.", "The crystal's relaxation began in space group I4/mmm with 4 atoms in the primitive cell, and ended within 0.03 Å of the higher symmetry of space group Fm-3m.", "Spins are opposed in half of the Gd–Gd pairs at 3.80 Å and in half at 5.38 Å. The spins form (111) layers 2.2 Å apart, two up and two down.", "This is the lowest state found from nine collinear starts. The list's distances and energies, per Gd, are from rougher runs with fewer k-points, on the structure relaxed from parallel spins. With the two compared states relaxed and with the full k-points, this state lies 19.8 meV per Gd below parallel spins. The list leaves out further states, from +58 up.", "In its magnetic order, a distortion strains the crystal by up to 1.0% and shifts atoms by up to 0.01 Å, which is averaged out in the structure that is given."]}}